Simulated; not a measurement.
{"formula": "Rb2UI2Br4", "space_group": "C2/m", "property": "Bader charges", "method": {"name": "r²SCAN+U (U = 1 eV on uranium), with Bader's analysis of the density", "program": "our DFT code", "known_error": "In our tests on over 100 crystals, our DFT code's and VASP's mean charges of an element differed by 0.01 e in the median, and by about 0.3 e at most, in perchlorates, where our DFT code's match a calculation with all the electrons."}, "notes": ["A Bader charge is not an oxidation state: in a salt it's usually smaller, and in an alloy it also counts how the atoms share the space.", "Our own script averages the atoms' charges, and gives any maximum of the density on a bond between two like atoms of a non-metal or metalloid to those atoms.", "The values leave out spin–orbit coupling.", "The remaining notes are on the crystal's structure and ground state.", "The ground state's moments on uranium are the spins alone, without the orbital moments that spin–orbit coupling brings. The real moments on uranium, and their order, may be quite different, or they may vanish.", "In our tests on UO₂, CeO₂ and CeF₃, the gap in r²SCAN+U was about 1 to 3 eV too narrow (against the measured gaps in Chen and Kaltsoyannis, J. Phys. Chem. C 126, 11426, 2022; Lukens et al., Chemical Science, 2023; and Itoh et al., Journal of Luminescence, 2009).", "r²SCAN+U can choose the wrong magnetic order, or give one to a crystal that really has none."], "caution": "The crystal's structure or ground state is in some doubt; see the notes after the results.", "values": {"mean_charges_e": {"Rb": 0.88, "U": 2.18, "I": -0.64, "Br": -0.66}, "mean_basin_volumes_Å3": {"Rb": 31.8, "U": 20.6, "I": 54.9, "Br": 43.3}}, "structure": {"cell": {"a": 14.244, "b": 7.847, "c": 8.024, "beta": 123.81}, "sites": [["Rb", "4i", 0.2487, 0, 0.786], ["U", "2a", 0, 0, 0], ["I", "4i", 0.2527, 0, 0.3258], ["Br", "8j", 0.0374, 0.2482, 0.797]], "relaxed_in": "r²SCAN+U (U = 1 eV on uranium)", "starting_structure": "a calculated one from the Alexandria database"}, "ground_state": {"method": "r²SCAN+U", "program": "our DFT code", "energy_above_hull_meV_per_atom": 6, "magnetic_order": "ferromagnetic", "kind_of_order_is_decided_in_this_method": false}, "notes_on_the_results": {"notes": ["The remaining notes are on the crystal's structure and ground state.", "The magnetic order is undecided, since the lowest states are too close to rank with confidence. The spins lie 7.8 Å or more apart and hardly couple, so they would be paramagnetic at all but the lowest temperatures.", "An order of the f orbitals strains the crystal by up to 0.8% and shifts atoms by up to 0.07 Å, which is averaged out in the structure that is given."]}, "run_times": {"this_property": ["Our DFT code, r²SCAN+U single point with Bader charges (9 atoms, 120 k-points, spin-polarised): 57 s on 16 vCPUs (Intel Xeon)."]}}